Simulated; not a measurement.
{"formula": "Pb7Cl2F12", "space_group": "P-6", "property": "band gap under pressure", "method": {"name": "r²SCAN, from cells of slightly less and more volume with the shape and atoms relaxed, at 0 K", "program": "dft", "known_error": "In our tests of r²SCAN on nine mostly stiff crystals without moments, the gap's dE/d ln V was on average 1.0 eV from the measured one and its dE/dP 7 meV per GPa, though a soft crystal's error per GPa can be many times that."}, "notes": ["The slopes leave out spin–orbit coupling, which can change them.", "The remaining notes are on the crystal's structure and ground state.", "Without spin–orbit coupling, the gap in r²SCAN of a halide of Tl or Pb is typically about 10% too narrow.", "With spin–orbit coupling a gap in r²SCAN is usually too narrow, so it needn't be nearer the real one than the gap without."], "caution": "Some of these results are doubtful; see the notes after them.", "structure": {"cell": {"a": 10.253, "c": 3.972}, "sites": [["Pb", "1a", 0, 0, 0], ["Pb", "3j", 0.4147, 0.1069, 0], ["Pb", "3k", 0.1132, 0.7143, 0.5], ["Cl", "1c", "1/3", "2/3", 0], ["Cl", "1f", "2/3", "1/3", 0.5], ["F", "3j", 0.1135, 0.278, 0], ["F", "3j", 0.432, 0.3836, 0], ["F", "3k", 0.0374, 0.4254, 0.5], ["F", "3k", 0.2073, 0.1302, 0.5]], "relaxed_in": "r²SCAN", "starting_structure": "a measured one from the Crystallography Open Database"}, "values": {"gap_slope_with_pressure_meV_per_GPa": null, "gap_slope_with_log_volume_eV": null, "least_direct_gap_slope_with_log_volume_eV": 2.84, "hydrostatic_bulk_modulus_GPa": 53.9}, "ground_state": {"method": "r²SCAN", "program": "dft", "energy_above_hull_meV_per_atom": 0, "band_gap_eV": 4.68, "band_gap_with_spin_orbit_eV": 4.23, "magnetic_order": "none"}, "notes_on_the_results": {"notes": ["With 2% less and more volume (steps of 0.02 in ln V), and the shape and atoms relaxed, the pressure changes by +1.18 and −0.98 GPa, which is a bulk modulus of 53.9 GPa. Each 1% of volume changes a by 0.33% and c by 0.34%.", "The r²SCAN gap changes by −33 meV when squeezed and by −10 meV when stretched. Those make no single slope, as the bottom of the conduction bands moves to another k-point when squeezed. The squeezed side alone gives a dE/d ln V of 1.64 eV and the stretched side −0.50, and neither counts as a result.", "The least direct gap changes by −57 meV when squeezed and by +57 meV when stretched, so its dE/d ln V is 2.84 eV and its dE/dP is −52.7 meV per GPa.", "Its elastic constants didn't settle whether the structure is mechanically stable, and these results are for it with its symmetry kept."]}, "run_times": {"this_property": ["r²SCAN relaxation in a fixed cell, 5 runs (21 atoms, 160 k-points): from 12 s (1 step) to 54 s (6 steps) on 16 vCPUs (AMD EPYC), summing to 2.5 min.", "r²SCAN single point with band energies, 3 runs (21 atoms, 54 k-points, bands at 31 k-points): 13 to 18 s each on 16 vCPUs (AMD EPYC), summing to 48 s.", "Together these used 53 vCPU-minutes."]}}